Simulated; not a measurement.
{"formula": "C6H15Cu6NS5", "space_group": "P-1", "property": "effective masses", "method": {"name": "r²SCAN+rVV10 without spin–orbit coupling or phonons, as the bare bands' conductivity masses, averaged over each edge's carriers at 300 K", "program": "The DFT code and BoltzTraP2 26.3.1", "known_error": "We have no test on bands as narrow as its holes', whose masses depend strongly on the functional, and whose real carriers often hop as small polarons, while in our tests the electrons' masses of 12 semiconductors were 8% off HSE06's."}, "notes": ["A carrier's mass is the harmonic mean over directions.", "The distance to the next band is the least at one k-point, among the states within 0.1 eV of the edge.", "Coordinates of k are in the reciprocal axes of the conventional cell.", "The remaining notes are on the crystal's structure and ground state.", "r²SCAN+rVV10 puts Cu's and Ag's filled d levels too high, so such a compound's gap is typically 0.6 to 1.1 eV too narrow, and can close."], "caution": "The crystal's structure or ground state is in some doubt; see the notes after the results.", "structure": {"cell": {"a": 8.472, "b": 8.785, "c": 12.019, "alpha": 68.52, "beta": 83.57, "gamma": 64.74}, "sites": [["N", "2i", 0.1216, 0.1816, 0.4074], ["H", "2i", 0.2148, 0.3087, 0.6411], ["H", "2i", 0.122, 0.6134, 0.3683], ["H", "2i", 0.1827, 0.7834, 0.3706], ["H", "2i", 0.1496, 0.547, 0.5782], ["H", "2i", 0.2722, 0.6713, 0.2649], ["H", "2i", 0.2551, 0.8842, 0.0574], ["H", "2i", 0.3709, 0.3986, 0.6312], ["H", "2i", 0.3673, 0.8599, 0.9266], ["H", "2i", 0.3781, 0.9535, 0.3247], ["H", "2i", 0.4087, 0.2387, 0.4656], ["H", "2i", 0.3837, 0.7574, 0.5268], ["H", "2i", 0.429, 0.4473, 0.4077], ["H", "2i", 0.4642, 0.6976, 0.0696], ["H", "2i", 0.5852, 0.1513, 0.7846], ["H", "2i", 0.4567, 1.0389, 0.7798], ["Cu", "2i", 0.013, 0.1454, 0.1141], ["Cu", "2i", -0.002, 0.3172, 0.88], ["Cu", "2i", 0.0578, 0.3122, 0.2394], ["Cu", "2i", 0.2137, 0.9828, 0.675], ["Cu", "2i", 0.2671, 0.6233, 0.8228], ["Cu", "2i", 0.3142, 0.3875, 0.1483], ["C", "2i", 0.1572, 0.7234, 0.3137], ["C", "2i", 0.2345, 0.4216, 0.6452], ["C", "2i", 0.1559, 0.104, 0.5099], ["C", "2i", 0.3413, 0.7875, 0.0166], ["C", "2i", 0.4135, 0.9618, 0.2334], ["C", "2i", 0.4937, 0.3049, 0.4207], ["S", "2i", 0.0249, 0.108, 0.7936], ["S", "2i", 0.1841, 0.4345, 0.7942], ["S", "2i", 0.232, 0.6543, 0.0052], ["S", "2i", 0.2582, 0.1708, 0.127], ["S", "2i", 0.4554, 0.7276, 0.723]], "relaxed_in": "r²SCAN+rVV10", "starting_structure": "a measured one from the Crystallography Open Database"}, "values": {"electron_mass_mₑ": 0.76, "electron_masses_by_direction_mₑ": {"at 14° from a": 0.5, "at 18° from the normal to the ab plane": 0.58, "at 25° from [1−1−1]": 4.0}, "electron_density_of_states_mass_mₑ": 1.1, "effective_density_of_conduction_states_at_300_K_per_cm3": 2.9e+19, "conduction_bottom_at": "zone-boundary point k = (0.5, 0, 0)", "distance_to_the_next_conduction_band_eV": 0.9, "hole_mass_mₑ": 3.5, "hole_masses_by_direction_mₑ": {"at 10° from [110]": 2.1, "at 20° from [1−10]": 4.6, "at 17° from the normal to the ab plane": 5.7}, "hole_density_of_states_mass_mₑ": 4.9, "effective_density_of_valence_states_at_300_K_per_cm3": 2.7e+20, "valence_top_at": "zone-boundary point k = (0.5, 0.5, 0)", "distance_to_the_next_valence_band_eV": 0.04}, "ground_state": {"method": "r²SCAN+rVV10", "program": "dft", "energy_above_hull_meV_per_atom": 142, "magnetic_order": "none"}, "notes_on_the_results": {"notes": ["The remaining notes are on the crystal's structure and ground state.", "The crystal's relaxation moved far from the starting structure.", "Its volume ends 7% smaller than in the measured structure from which it began."]}, "run_times": {"this_property": ["r²SCAN+rVV10 single point with band energies, 5 runs (66 atoms, 18 k-points): from 26 s (bands at 38 k-points) to 1.7 min (bands at 320 k-points) on 16 vCPUs (AMD EPYC), summing to 6.1 min.", "BoltzTraP2, band interpolation and Boltzmann transport (66 atoms, 7 bands, 539 irreducible k-points): 5 s on 4 vCPUs (AMD EPYC).", "Together these used 98 vCPU-minutes."]}}